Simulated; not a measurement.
{"property": "binding of a point defect to a dislocation", "host": "GaN", "host_structure": "wurtzite", "dislocation": "threading mixed (a+c) dislocation", "burgers_vector": "1/3⟨11-23⟩, 6.08 Å long", "line": "[0001]", "glide_plane": "{1-100}", "form": "a bonding from a further search, split or spread over 8 Å", "defect": "Y in place of Ga", "series": ["Substitutes for Ga, and its vacancy, at the threading mixed (a+c) dislocation in GaN, by defect", "Y in place of Ga at the dislocations of GaN, by dislocation"], "definition": "The defect's energy in the perfect crystal less that at its best place found at the core, each over the same cell without it, so that a positive value means attraction. The defect is defined by the atoms added and removed, and may take any shape. The main value has the Fermi level at the middle of each method's own gap, and on each side the charge that HSE06 makes stable there, among those found. The cores' own bands keep their filling.", "cell": "A periodic cell of 672 atoms, 10.4 Å long along the line, has two straight dislocations of opposite sign. Each lies 17 Å from the nearest other, and the cell was strained to cancel its mean stress, except along the line. One dislocation takes the defect.", "method": "Plane-wave PAW DFT in our DFT code, at 0 K, with no vibrations or spin–orbit coupling. Every run has a cutoff of 330 eV (the middle of its fade, and below the program's default for many elements) and Gaussian smearing of 0.01 eV. r²SCAN relaxed the structures, at its own lattice. The values in HSE06 and a dielectric-dependent r²SCAN hybrid (18.4% exact exchange, which is 1/ε∞ in r²SCAN) are single points on those. Each supercell's energy follows our DFT code's search for lower electronic states, magnetic ones included. The reference is a perfect supercell of 672 atoms with the same length along the line. Forces are under 0.02 eV/Å, at the k-point (¼, ¼, ¼). Charged cells have Kumagai and Oba's correction, with r²SCAN's static permittivity (a mean of 9.9), and the two cells are aligned by the potential at the atoms farthest from the cores. A charge counts only where our own test finds its carriers bound to the defect, and not spread through the cell or along a core. A carrier that only a hybrid's own relaxation would trap is missed.", "search": "At the core the learned potential PET-MAD made 64 relaxations, from unlike sites and from random leaps. At each charge of the main search another learned potential relaxed 44 starts. DFT relaxed 16 structures: the lowest of those and some sites picked for their strain or bonding, and at other charges its own lowest and some with a bond opened. The perfect crystal was searched likewise, with 3 in DFT.", "known_errors": "This kind of calculation missed its small check against measurements. In Si, r²SCAN binds neutral O 44% and neutral B 90% more strongly than measured, and neutral Au 53% more weakly, though measurements average over sites. A weaker check of sites, mostly against images of nitride alloys, passed with 9 of 10: in eight cases in GaN, AlN and diamond (four from one experiment) r²SCAN puts the solute on the observed side of the core, as its size alone would, and in GaN it picks the dislocation that gathers more Al, but not the one that gathers more Mg. Binding energies in other hosts, and the charge levels, are unchecked. In 15 repeats, a cell with 1.8 times the atoms changed r²SCAN's binding by 0.025 eV (3%) on average, and by up to 0.08 eV (20%) for a charged dopant in GaAs. In 5, a longer line changed it by 0.016 eV (1%) on average. In 29 random cases, two searches from different seeds, one twice as wide and neither with exchanges of atoms, gave main values within 0.05 eV in 25. For a vacancy and an interstitial in SiC they differed by 0.6 and 0.7 eV (19 and 66%). In 6 cases the energy at some charge differed by over 0.1 eV, so the other charges and the levels are less sure. On 67 bindings in 14 semiconductors, r²SCAN in VASP differed by 0.024 eV (2%) on average, and at most by 0.18 eV (43%), for Cu in InP. That leaves out five in which VASP ended in another spin state, and those in which it gave no value. In 58 tests of r²SCAN, PBEsol and RPBE on small cells, these settings gave forces within 0.5% of those at 600 eV with the default cores.", "charge": {"at_the_core": 0, "in_the_perfect_crystal": 0}, "binding_energy_eV": {"r²SCAN": 2.28, "HSE06": 2.27, "dielectric-dependent r²SCAN hybrid": 2.44}, "by_charge": {"+2": {"r²SCAN at the core": "6 N + 1 Ga at 2.21–2.72 Å, 0.0 μB, but not stable while the clean core is neutral, so the core itself may hold these carriers", "r²SCAN in the perfect crystal": "leaves holes in a band"}, "+1": {"r²SCAN at the core": "5 N at 2.27–2.46 Å, 1.0 μB, but not stable while the clean core is neutral, so the core itself may hold these carriers", "r²SCAN in the perfect crystal": "not calculated"}, "0": {"r²SCAN at the core": "5 N + 1 Ga at 2.28–2.84 Å, 0.0 μB", "r²SCAN in the perfect crystal": "4 N at 2.18–2.21 Å, 0.0 μB", "binding_eV": {"r²SCAN": 2.28, "HSE06": 2.27}}, "−1": {"r²SCAN at the core": "4 N + 1 Ga at 2.25–2.81 Å, 1.0 μB, but not stable while the clean core is neutral, so the core itself may hold these carriers", "r²SCAN in the perfect crystal": "not calculated"}, "−2": {"r²SCAN at the core": "5 N + 1 Ga at 2.27–2.82 Å, 0.0 μB, but not stable while the clean core is neutral, so the core itself may hold these carriers", "r²SCAN in the perfect crystal": "leaves electrons in a band"}}, "charge_levels": {"about": "Transitions between the charges that count, in eV above the perfect crystal's valence edge, so with no shallow, hydrogen-like ones. HSE06 has only the charges that r²SCAN makes stable in or near its gap, at the core or in the crystal. The core's are given only within the window in which the clean core stays neutral, as judged by the clean array's bands and by opening or forming a bond to trap two carriers, with like trials of one.", "r²SCAN": {"crystal's_gap": 2.37, "in_the_perfect_crystal": "none found", "at_the_core": "none found"}, "HSE06": {"crystal's_gap": 3.21, "in_the_perfect_crystal": "none found", "at_the_core": "none found"}}, "by_place": {"about": "r²SCAN's binding at each unlike place that it relaxed, with the charge 0 there and in the perfect crystal.", "columns": ["x from the core's middle (Å)", "y", "the clean site's volume (% over the crystal's)", "nearest atoms", "binding (eV)"], "rows": [[-1.2, -2.8, 9.9, "5 N + 1 Ga at 2.28–2.84 Å", 2.28], [0.3, -3.7, 16.0, "4 N at 2.24–2.35 Å", 2.22], [1.9, -3.1, 10.3, "4 N at 2.20–2.36 Å", 1.85], [1.9, 5.0, -7.8, "4 N at 2.15–2.22 Å", 0.06], [-9.2, 9.7, 0.1, "4 N at 2.18–2.21 Å", 0.03, "between the dislocations"]]}, "structures_in_r²SCAN": {"about": "Of the main states. Atoms are given in Å from the guest, with z along the line, and at the core y normal to {1-100}. The crystal's nearest neighbours are 1.95 Å apart. A Löwdin charge depends on its basis, and suits only a comparison of the two places.", "clean_core": {"period_ang": 5.18, "in_5.18_ang_of_line": {"rings_of_3_4_5_or_7_atoms": {"4": 2}, "atoms_without_their_four_usual_neighbours": {"Ga bonded to 3 N": 2, "N bonded to 3 Ga": 2}}, "shortest_and_longest_bonds_ang": {"Ga–N": [1.84, 2.31]}, "least_and_greatest_bond_angle_deg": [81, 143]}, "at_the_core": {"ang_from_the_core's_middle": 3.0, "side": "away from the extra half-plane (stretched)", "clean_site's_Voronoi_volume_percent_over_the_crystal's": 9.9, "clean_site's_neighbours": {"N": 4}, "electron's_potential_energy_at_the_clean_site_over_the_far_atoms'_eV": -0.22, "nearest_atoms": "5 N + 1 Ga at 2.28–2.84 Å", "ang_off_its_site": 0.34, "host_atoms_that_moved_over_0.3_bonds": 2, "Lowdin_charge_e": 1.18, "moment_added_to_the_cell_muB": 0.0, "atoms": ["Y 0.00 0.00 0.00", "N -0.09 -0.39 2.24", "N -1.87 -1.23 -0.57", "N 1.96 -1.22 0.14", "N -0.87 1.84 -1.22", "N 0.70 2.13 1.04", "Ga -0.65 1.58 2.27", "Ga 0.56 2.87 -0.71", "Ga 2.12 -1.37 -1.73", "N -0.38 -0.11 -3.18", "Ga -1.84 -1.14 -2.53", "Ga -1.76 -1.23 2.69", "Ga -1.69 -3.03 0.23"]}, "in_the_perfect_crystal": {"nearest_atoms": "4 N at 2.18–2.21 Å", "ang_off_its_site": 0.07, "host_atoms_that_moved_over_0.3_bonds": 0, "Lowdin_charge_e": 1.07, "moment_added_to_the_cell_muB": 0.0, "relaxation_volume_from_the_cell's_pressure_ang3": 11.4, "atoms": ["Y 0.00 0.00 0.00", "N 1.81 -1.04 -0.64", "N -1.81 -1.04 -0.64", "N 0.00 2.09 -0.64", "N 0.00 0.00 2.21", "N 0.00 0.00 -3.08", "Ga -1.65 -0.95 -2.56", "Ga 1.65 -0.95 -2.56", "Ga 0.00 1.91 -2.56", "Ga 3.26 -0.02 0.07", "Ga -3.26 -0.02 0.07", "Ga 1.64 -2.81 0.07", "Ga -1.61 2.83 0.07", "Ga 1.61 2.83 0.07", "Ga -1.65 -2.81 0.07", "Ga 0.00 1.86 2.72", "Ga -1.61 -0.93 2.72", "Ga 1.61 -0.93 2.72"]}}, "run_times": ["r²SCAN relaxation of the host alone in the dipole's cell, with a search for lower electronic states, in our DFT code (672 atoms): 1,044 s on 32 vCPUs (AMD EPYC).", "a search of a defect's sites and shapes, with the learned potential PET-MAD, 2 runs (672 atoms): 220 to 327 s each on 16 vCPUs (AMD EPYC).", "r²SCAN relaxation of the defect in the dipole's cell, with a search for lower electronic states, in our DFT code, 16 runs (672 atoms): 49 to 250 s each on one H100.", "relaxations with a learned potential, and not DFT, 8 runs (672 atoms): 5 to 16 s each on one shared H100.", "r²SCAN relaxation of the host after the guest has left, in the dipole's cell, with a search for lower electronic states, in our DFT code, 4 runs (672 atoms): 45 to 70 s each on one H100.", "HSE06 single point of the defect in the dipole's cell, with a search for lower electronic states, in our DFT code, 4 runs (672 atoms): 83 to 124 s each on one H100.", "HSE06 single point of the host alone in the dipole's cell, with a search for lower electronic states, in our DFT code (672 atoms): 86 s on one H100.", "r²SCAN relaxation of carriers that the clean core traps, in the dipole's cell, with a search for lower electronic states, in our DFT code, 10 runs (672 atoms): 954 to 6,471 s each on 32 vCPUs (AMD EPYC, Intel Xeon).", "r²SCAN relaxation of the host after the guest has left, in the dipole's cell, with a search for lower electronic states, in our DFT code (672 atoms): 1,127 s on 32 vCPUs (AMD EPYC).", "HSE06 single point of carriers that the clean core traps, in the dipole's cell, with a search for lower electronic states, in our DFT code, which lacked memory, which ended unfinished: 1,293 s on 60 vCPUs (Intel Xeon).", "HSE06 single point of carriers that the clean core traps, in the dipole's cell, with a search for lower electronic states, in our DFT code (672 atoms): 4,823 s on 32 vCPUs (Intel Xeon).", "dielectric-dependent r²SCAN hybrid single point of the defect in the dipole's cell, with a search for lower electronic states, in our DFT code (672 atoms): 108 s on one H100.", "dielectric-dependent r²SCAN hybrid single point of the host alone in the dipole's cell, with a search for lower electronic states, in our DFT code (672 atoms): 103 s on one H200.", "r²SCAN relaxation of the host alone in the perfect supercell, with a search for lower electronic states, in our DFT code (672 atoms): 531 s on 32 vCPUs (AMD EPYC).", "r²SCAN relaxation of the defect in the perfect supercell, with a search for lower electronic states, in our DFT code, 3 runs (672 atoms): 46 to 56 s each on one H100.", "HSE06 single point of the defect in the perfect supercell, with a search for lower electronic states, in our DFT code (672 atoms): 81 s on one H100.", "HSE06 single point of the host alone in the perfect supercell, with a search for lower electronic states, in our DFT code (672 atoms): 81 s on one H100.", "dielectric-dependent r²SCAN hybrid single point of the defect in the perfect supercell, with a search for lower electronic states, in our DFT code (672 atoms): 105 s on one H100.", "dielectric-dependent r²SCAN hybrid single point of the host alone in the perfect supercell, with a search for lower electronic states, in our DFT code (672 atoms): 99 s on one H200."]}